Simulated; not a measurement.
{"formula": "KGe2SbBr8", "space_group": "P-1", "property": "electric field gradients and quadrupole couplings", "method": {"name": "r²SCAN+rVV10", "program": "dft", "known_error": "In our tests on 74 crystals, 83 quadrupole couplings of various elements lay typically 10% from the measured ones, and within 25% four times in five, though small ones can be far off."}, "notes": ["The gradients are for atoms at rest. Vzz is the tensor's principal value of largest size. A coupling is the size of eQVzz/h, for the isotope's tabulated quadrupole moment Q (Stone, IAEA, INDC(NDS)-0833, 2021). A site's number counts its element's sites in the structure's order.", "Spin–orbit coupling is left out, which can move the gradients at and beside Sb. In our tests it moved some heavy elements' by next to nothing, and Bi's in Bi₂Se₃ by over half.", "The remaining notes are on the crystal's structure and ground state.", "The gap of a halide in r²SCAN+rVV10 is typically 25 to 35% too narrow, by our tests."], "caution": "Some of these results are doubtful; see the notes after them.", "values": {"sites": {"K": {"Vzz_1e21_V_per_m2": -1.31, "asymmetry": 0.54, "isotope": "39K", "quadrupole_coupling_size_MHz": 1.91, "highest_NQR_line_MHz": 0.998}, "Ge": {"Vzz_1e21_V_per_m2": -8.27, "asymmetry": 0.39, "isotope": "73Ge", "quadrupole_coupling_size_MHz": 39.2, "highest_NQR_line_MHz": 6.45}, "Sb": {"Vzz_1e21_V_per_m2": -4.84, "asymmetry": 0.89, "isotope": "121Sb", "quadrupole_coupling_size_MHz": 63.5, "highest_NQR_line_MHz": 17.1}, "Br1": {"Vzz_1e21_V_per_m2": 31.2, "asymmetry": 0.31, "Vzz_axis": "at 12° to its shortest bond (to Sb)", "isotope": "79Br", "quadrupole_coupling_size_MHz": 233, "highest_NQR_line_MHz": 118}, "Br2": {"Vzz_1e21_V_per_m2": 32.8, "asymmetry": 0.75, "Vzz_axis": "at 26° to its shortest bond (to Ge)", "isotope": "79Br", "quadrupole_coupling_size_MHz": 245, "highest_NQR_line_MHz": 133}, "Br3": {"Vzz_1e21_V_per_m2": 31.2, "asymmetry": 0.46, "Vzz_axis": "at 31° to its shortest bond (to Ge)", "isotope": "79Br", "quadrupole_coupling_size_MHz": 233, "highest_NQR_line_MHz": 121}, "Br4": {"Vzz_1e21_V_per_m2": 30.3, "asymmetry": 0.12, "Vzz_axis": "towards a neighbouring Ge", "isotope": "79Br", "quadrupole_coupling_size_MHz": 226, "highest_NQR_line_MHz": 113}}}, "structure": {"cell": {"a": 6.489, "b": 7.012, "c": 8.865, "alpha": 85.81, "beta": 87.72, "gamma": 88}, "sites": [["K", "1a", 0, 0, 0], ["Ge", "2i", 0.4716, 0.4734, 0.2514], ["Sb", "1b", 0, 0, 0.5], ["Br", "2i", 0.2497, 0.8315, 0.2804], ["Br", "2i", 0.2401, 0.3352, 0.4768], ["Br", "2i", 0.2686, 0.8519, 0.7236], ["Br", "2i", 0.2606, 0.3721, 0.048]], "relaxed_in": "r²SCAN+rVV10", "starting_structure": "a calculated one from the Alexandria database"}, "ground_state": {"method": "r²SCAN+rVV10", "program": "dft", "energy_above_hull_meV_per_atom": 58, "magnetic_order": "none"}, "notes_on_the_results": {"notes": ["By Löwdin's projections, Br1's p orbital along the axis of Vzz holds 1.59 electrons, and the two across it 1.91 each on average; Br2's p orbital along the axis of Vzz holds 1.55 electrons, and the two across it 1.87 each on average; Br3's p orbital along the axis of Vzz holds 1.59 electrons, and the two across it 1.90 each on average. These counts move charge from anions to cations, so they compare only between sites with like neighbours, and to about 0.03 electron. In our tests such counts followed large changes of a gradient, but not always those of about 10%.", "Where the asymmetry is near 1, Vzz's sign and axis say little."]}, "run_times": {"this_property": ["r²SCAN+rVV10 single point with electric field gradients (12 atoms, 96 k-points): 6 s on 16 vCPUs (AMD EPYC).", "r²SCAN+rVV10 single point (12 atoms, 96 k-points): 8 s on 16 vCPUs (AMD EPYC).", "Together these used 3.7 vCPU-minutes."]}}